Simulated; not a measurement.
{"formula": "GaTeF", "space_group": "Pm", "property": "band gap under pressure", "method": {"name": "r²SCAN+rVV10, from cells of slightly less and more volume with the shape and atoms relaxed, at 0 K", "program": "dft", "known_error": "In our tests of r²SCAN on nine mostly stiff crystals without moments, the gap's dE/d ln V was on average 1.0 eV from the measured one and its dE/dP 7 meV per GPa, though a soft crystal's error per GPa can be many times that."}, "notes": ["Its molecules, chains or layers are only weakly bound to one another, so the modulus, and any slope per GPa, is rough.", "The slopes leave out spin–orbit coupling, which can change them.", "The remaining notes are on the crystal's structure and ground state.", "The gap in r²SCAN+rVV10 is typically 20 to 30% too narrow, by our tests.", "With spin–orbit coupling a gap in r²SCAN+rVV10 is usually too narrow, so it needn't be nearer the real one than the gap without."], "caution": "The crystal's structure or ground state is in some doubt; see the notes after the results.", "values": {"gap_slope_with_pressure_meV_per_GPa": -90.2, "gap_slope_with_log_volume_eV": 1.79, "least_direct_gap_slope_with_log_volume_eV": 1.24, "hydrostatic_bulk_modulus_GPa": 19.9}, "structure": {"cell": {"a": 5.238, "b": 4.129, "c": 6.545, "beta": 105.33}, "sites": [["Ga", "1a", 0, 0, 0], ["Ga", "1b", 0.1374, 0.5, 0.5249], ["Te", "1a", 0.8468, 0, 0.3501], ["Te", "1b", 0.2873, 0.5, 0.9383], ["F", "1a", 0.6996, 0, 0.7894], ["F", "1b", 0.4294, 0.5, 0.433]], "relaxed_in": "r²SCAN+rVV10", "starting_structure": "a calculated one from the Alexandria database"}, "ground_state": {"method": "r²SCAN+rVV10", "program": "dft", "energy_above_hull_meV_per_atom": 112, "band_gap_eV": 2.42, "band_gap_with_spin_orbit_eV": 2.18, "magnetic_order": "none"}, "notes_on_the_results": {"notes": ["With 2% less and more volume (steps of 0.02 in ln V), and the shape and atoms relaxed, the pressure changes by +0.42 and −0.37 GPa, which is a bulk modulus of 19.9 GPa. Each 1% of volume changes a by 0.82%, b by −0.03% and c by 0.00%, and the angles too.", "The r²SCAN+rVV10 gap changes by −37 meV when squeezed and by +35 meV when stretched, so dE/d ln V is 1.79 eV and dE/dP is −90.2 meV per GPa.", "The least direct gap changes by −25 meV when squeezed and by +25 meV when stretched, so its dE/d ln V is 1.24 eV and its dE/dP is −62.6 meV per GPa.", "The remaining notes are on the crystal's structure and ground state.", "The crystal's relaxation moved far from the starting structure."]}, "run_times": {"this_property": ["r²SCAN+rVV10 relaxation in a fixed cell, 7 runs (6 atoms, 280 k-points): from 5 s (1 step) to 27 s (6 steps) on 16 vCPUs, summing to 2.0 min.", "r²SCAN+rVV10 single point with band energies, 3 runs (6 atoms, 72 k-points): from 16 s (bands at 73 k-points) to 17 s (bands at 77 k-points) on 4 vCPUs (Intel Xeon), summing to 49 s.", "Together these used 36 vCPU-minutes."]}}